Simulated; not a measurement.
{"formula": "YbAl3", "space_group": "Pm-3m", "property": "electric field gradients and quadrupole couplings", "method": {"name": "r²SCAN", "program": "dft", "known_error": "In our tests on 74 crystals, 83 quadrupole couplings of various elements lay typically 10% from the measured ones, and within 25% four times in five, though small ones can be far off."}, "notes": ["The gradients are for atoms at rest. Vzz is the tensor's principal value of largest size. A coupling is the size of eQVzz/h, for the isotope's tabulated quadrupole moment Q (Stone, IAEA, INDC(NDS)-0833, 2021).", "Spin–orbit coupling is left out, which can move the gradients at and beside Yb. In our tests it moved some heavy elements' by next to nothing, and Bi's in Bi₂Se₃ by over half.", "The remaining notes are on the crystal's structure and ground state.", "r²SCAN binds trivalent Yb too weakly, by about 0.6 eV for each Yb atom beyond its usual error, and divalent YbCl₂ by 0.4, in our tests against measurement. It also puts Yb's filled 4f levels too high, which narrows the gap of a compound of divalent Yb or closes it."], "caution": "The crystal's structure or ground state is in some doubt; see the notes after the results.", "structure": {"cell": {"a": 4.198}, "sites": [["Yb", "1a", 0, 0, 0], ["Al", "3c", 0, 0.5, 0.5]], "relaxed_in": "r²SCAN", "starting_structure": "a calculated one from the Materials Project"}, "values": {"sites": {"Yb": {"Vzz_1e21_V_per_m2": 0.0}, "Al": {"Vzz_1e21_V_per_m2": 1.7, "asymmetry": 0.0, "Vzz_axis": "along ⟨100⟩", "isotope": "27Al", "quadrupole_coupling_size_MHz": 6.01, "highest_NQR_line_MHz": 1.8}}}, "ground_state": {"method": "r²SCAN", "program": "dft", "energy_above_hull_meV_per_atom": 0, "magnetic_order": "none"}, "notes_on_the_results": {"notes": ["Among the atoms of Al, Vzz lies along 3 different directions.", "By Löwdin's projections, Al's p orbital along the axis of Vzz holds 0.58 electrons, and the two across it 0.70 each on average. These counts move charge from anions to cations, so they compare only between sites with like neighbours, and to about 0.03 electron. In our tests an imbalance of under 0.2 electron followed the gradient poorly.", "The remaining notes are on the crystal's structure and ground state.", "Learned potentials relaxed some other structures of this formula and put them higher, and DFT didn't calculate them, so one may still be lower.", "Spin–orbit coupling takes the ground state's density of states at the Fermi level from 0.46 to 0.72 per eV per atom. So large a change may come from a sharp peak, and is then unreliable."]}, "run_times": {"this_property": ["r²SCAN single point with electric field gradients, 2 runs (4 atoms): 10 s (5,488 k-points) and 20 s (13,718 k-points) on 4 vCPUs (AMD EPYC).", "r²SCAN single point (4 atoms, 2,916 k-points): 8 s on 4 vCPUs (AMD EPYC).", "Together these used 2.5 vCPU-minutes."]}}